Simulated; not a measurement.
{"formula": "Np2Cl8F", "space_group": "P-1", "property": "effective masses", "method": {"name": "r²SCAN+rVV10 without spin–orbit coupling or phonons, as the bare bands' conductivity masses, averaged over each edge's carriers at 300 K", "program": "The DFT code and BoltzTraP2 26.3.1", "known_error": "Our tests don't cover masses that fail their checks, or that are from a gap under 0.1 eV."}, "notes": ["Values are capped at 50 mₑ. A heavier mass is only rough, and the interpolation's noise can make it far too light.", "In reality an actinide's 5f bands are much changed by spin–orbit coupling and by correlation, which are left out, so the figures for any edge that is made of them are only a rough guide.", "The remaining notes are on the crystal's structure and ground state.", "A partly filled 5f shell has several states in r²SCAN, and a calculation can end in one that is up to 0.1 eV per atom above the lowest, with another gap and another ranking of the magnetic orders. An order of the 5f electrons can distort a crystal far more here than it really does: in our tests it strained a cubic one by 3.5%.", "The ground state's moments on neptunium are the spins alone, without the orbital moments that spin–orbit coupling brings. The real moments on neptunium, and their order, may be quite different, or they may vanish.", "r²SCAN puts the filled 5f levels of neptunium too high and the empty ones too low, so the real gap may be much wider than r²SCAN's, as it was by 1.5 to 2 eV in our tests of three dioxides.", "r²SCAN+rVV10 can choose the wrong magnetic order, or give one to a crystal that really has none."], "caution": "Some of these results are doubtful; see the notes after them.", "structure": {"cell": {"a": 6.961, "b": 7.008, "c": 7.331, "alpha": 70.67, "beta": 87.89, "gamma": 68.7}, "sites": [["Np", "2i", 0.0102, 0.1829, 0.2009], ["Cl", "2i", 0.0821, 0.1576, 0.5707], ["Cl", "2i", 0.1111, 0.524, 0.1733], ["Cl", "2i", 0.3568, 0.6149, 0.7702], ["Cl", "2i", 0.3849, 0.9672, 0.223], ["F", "1a", 0, 0, 0]], "relaxed_in": "r²SCAN+rVV10", "starting_structure": "a calculated one from the Alexandria database"}, "values": {"electron_mass_mₑ": null, "hole_mass_mₑ": null}, "ground_state": {"method": "r²SCAN+rVV10", "program": "dft", "energy_above_hull_meV_per_atom": 61, "magnetic_order": "ferromagnetic", "kind_of_order_is_decided_in_this_method": false}, "notes_on_the_results": {"notes": ["Carrier masses, by BoltzTraP2 on the DFT code's bands in r²SCAN+rVV10 without spin–orbit coupling, whose gap is 0.05 eV. They are averaged over the carriers in all of a band edge's valleys at 300 K, with one relaxation time. Below, k is in the reciprocal axes of the conventional cell. The figures in these notes are only a guide, and aren't given as values.", "Electrons, whose edge lies at the zone-boundary point k = (0, 0.5, 0): 3.30 mₑ at 14° from b, 17.3 at 8° from a and 170 normal to the ab plane, with a harmonic mean of 8.19. Within the layers the mass runs from 3.46 mₑ along b to 150 at 6° from the normal to the ab plane, with a harmonic mean of 6.76, or 6.47 with the heavier counted as 50. Their density-of-states mass, that of one band with both spins which would hold as many carriers as all their valleys do, is 8.01 mₑ. At the edge's own wavevector, the next band of its spin lies 0.78 eV higher. Among the states within 0.1 eV of the edge, that vertical distance falls to about 0.65 eV. The other spin's edge lies about 1.61 eV higher.", "Holes, whose edge lies at the zone-boundary point k = (0.5, 0.5, 0): 5.13 mₑ at 6° from [1−10], 22.3 at 7° from [110] and 160 at 3° from the normal to the ab plane, with a harmonic mean of 12.2. Within the layers the mass runs from 9.22 mₑ at 5° from b to 150 at 8° from the normal to the ab plane, with a harmonic mean of 17.4, or 15.6 with the heavier counted as 50. Their density-of-states mass, that of one band with both spins which would hold as many carriers as all their valleys do, is 10.0 mₑ. At the edge's own wavevector, the next band of its spin lies 0.39 eV lower. Among the states within 0.1 eV of the edge, that vertical distance falls to about 0.32 eV. The other spin's edge lies about 0.90 eV lower.", "With a gap under 0.1 eV the masses are unsure, since a slight error in the levels could close it, or change a light mass greatly.", "The remaining notes are on the crystal's structure and ground state.", "The crystal's relaxation began in space group C2/m with 11 atoms in the primitive cell, and didn't keep that symmetry.", "The magnetic order is undecided, since the lowest states are too close to rank with confidence."]}, "run_times": {"this_property": ["r²SCAN+rVV10 single point with band energies, 5 runs (11 atoms, 336 k-points, spin-polarised): from 2.4 min (bands at 307 k-points) to 4.8 min (bands at 320 k-points) on 16 vCPUs, summing to 18 min.", "BoltzTraP2, band interpolation and Boltzmann transport (11 atoms, 4 bands, 358 irreducible k-points): 4 s on 4 vCPUs (AMD EPYC).", "Together these used 4.9 vCPU-hours."]}}